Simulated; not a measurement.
{"formula": "PdSe", "space_group": "P4_2/mbc", "property": "doping limits", "method": {"name": "r²SCAN supercells of the charged native defects, at one k-point, corrected for their size, and set against HSE06's band edges", "program": "VASP 6.6.1, with our DFT code for the band edges and the permittivity, and pydefect 0.10.1 for the correction", "known_error": "Where two crystals' limits differed by 0.75 eV or more, the one with the lower value had reached the higher measured carrier density in 26 of 26 p-type pairs, mostly against three oxides, and 36 of 47 n-type ones, and in wide gaps the limits can be too hopeful by 0.7 eV or more."}, "notes": ["A limit is the Fermi level at which the first of these native defects costs nothing, and says nothing of whether a dopant dissolves or is shallow."], "caution": "Some of these results are doubtful; see the notes after them.", "structure": {"cell": {"a": 11.688, "c": 7.057}, "sites": [["Pd", "8g", 0.1128, 0.6128, 0.25], ["Pd", "8h", 0.0448, 0.1303, 0], ["Pd", "8h", 0.2314, 0.3578, 0], ["Se", "8g", 0.4036, 0.9036, 0.25], ["Se", "16i", 0.1103, 0.823, 0.2245]], "relaxed_in": "r²SCAN", "starting_structure": "a measured one from the Crystallography Open Database"}, "values": {"host_band_gap_eV": 0.92, "p_type_limit_above_valence_band_eV": -0.64, "n_type_limit_below_conduction_band_eV": -0.82, "growth_for_these_limits": "the best for each doping", "are_only_lower_bounds": true}, "ground_state": {"method": "r²SCAN", "program": "our DFT code", "energy_above_hull_meV_per_atom": 0, "magnetic_order": "none"}, "notes_on_the_results": {"notes": ["The limits are from vacancies of Pd and Se; interstitial Pd and Se; the antisites Se on Pd and Pd on Se. Net charges are in brackets, with any spin. With its electrons paired, each is taken at its usual charges, or, if it has none, at growing charges of both signs, up to one that is too great for it, and beyond 4 only as far as its ions' full charges lead. Unpaired electrons are tried where one of those states has a level for them. A listed state needn't be the defect's stable one anywhere in the gap, and at a high charge may include carriers that the host traps beside it. The supercell has 96 atoms, and its images lie 13.7 Å apart. There, at one mean-value k-point, away from Γ, VASP relaxed 58 defect structures with PBEsol, and then, with r²SCAN, each defect's best at each charge that it held. A relaxation stops, often at its first step in the second functional, once it is predicted to gain under 4 meV more in the first or 8 meV in the second, and that gain is counted. One that runs out of steps may have up to 50 meV left. The size correction (after Kumagai and Oba) uses a static permittivity of 20 to 21 by axis, from our DFT code's perturbation theory with r²SCAN. That functional gives this crystal a direct gap of only 0.50 eV, so the permittivity is a rough one, from a coarse k-mesh that avoids the points of high symmetry.", "Aligned by the mean electrostatic potential, HSE06's valence-band top lies 0.42 eV below r²SCAN's, and its conduction-band bottom 0.14 eV above r²SCAN's, whose gap is 0.35 eV with the supercell's settings. The chemical potentials are bounded by the crystal's competing phases, calculated in our DFT code with r²SCAN at 0 K. Any lower form of its own formula is ignored.", "p-type limit: −0.64 eV, counted from the valence-band top into the gap, and so inside the band. Only with the Fermi level there would interstitial Pd (2+) and Se on Pd (2+) cost nothing. This is in the growth that favours p-type doping most, with chemical potentials, counted from the elements at 0 K, of −0.36 eV for Pd and −0.42 eV for Se.", "In that growth, with the Fermi level at the valence-band top, the formation energies, in the order in which the donors would pin it, are 1.28 eV for interstitial Pd (2+), 1.28 eV for Se on Pd (2+), 3.29 eV for Pd on Se (4+), 2.90 eV for Pd on Se (3+, spin 1/2), 2.27 eV for the Se vacancy (2+), 1.14 eV for Se on Pd (+, spin 1/2), 2.48 eV for Pd on Se (2+), 2.20 eV for the Se vacancy (+, spin 1/2) and 2.33 eV for Pd on Se (+, spin 1/2). Where a defect costs more at a greater charge, by these energies it never takes that charge with the Fermi level in the gap. Interstitial Pd (2+) has 4 Se at 2.50 Å and 4 Pd at 2.71 Å.", "n-type limit: −0.82 eV, counted from the conduction-band bottom into the gap, and so inside the band. Only with the Fermi level there would the Pd vacancy (2−) cost nothing. This is in the growth that favours n-type doping most, with chemical potentials, counted from the elements at 0 K, of −0.17 eV for Pd and −0.61 eV for Se, in equilibrium with solid Pd₁₇Se₁₅ from the Materials Project.", "In that growth, with the Fermi level at the conduction-band bottom, the formation energies, in the order in which the acceptors would pin it, are 1.64 eV for the Pd vacancy (2−) and 1.44 eV for the Pd vacancy (−, spin 1/2). Where a defect costs more at a greater charge, by these energies it never takes that charge with the Fermi level in the gap. Around the Pd vacancy (2−), its 4 nearest Se (at first 2.43 to 2.47 Å away) move about 0.1 Å inwards.", "Interstitial Pd (3+), Se on Pd (4+) and Se on Pd (3+) are left out, since each doesn't hold that charge here, and takes electrons from the valence band or from distant atoms. The Se vacancy (2−), the Se vacancy (−), interstitial Se (2−), interstitial Se (−), Se on Pd (2−), Se on Pd (−), Pd on Se (2−) and Pd on Se (−) are left out, since each doesn't hold that charge here, and gives electrons to the conduction band or to distant atoms. Whether a defect holds a charge was tested only in PBEsol or r²SCAN, so a state that is left out might be held with the Fermi level between r²SCAN's band edge and HSE06's. Both limits lie beyond r²SCAN's own band edges, so such a state could pin the Fermi level sooner. A hole or an electron in a wide orbital that is made of a band's own states is taken to move with that band's edge from r²SCAN to HSE06. The formation energies above include that change, which is 0.85 eV for the Se vacancy (2+), 0.42 eV for the Se vacancy (+, spin 1/2), 0.85 eV for interstitial Pd (2+), 0.85 eV for Se on Pd (2+), 0.42 eV for Se on Pd (+, spin 1/2), 0.85 eV for Pd on Se (2+), 1.70 eV for Pd on Se (4+), 0.42 eV for Pd on Se (+, spin 1/2), 1.27 eV for Pd on Se (3+, spin 1/2) and 0.28 eV for the Pd vacancy (2−). Far inside a band, a charge state that wasn't calculated can form first. So may one that the defect doesn't hold at the band's edge. Such a limit can therefore be too hopeful, by up to about 1 eV.", "A separate study of interstitial Se found a state at a charge of +4 that isn't counted here. In the same growth it would put the p-type limit at −0.24 eV, so the one that is given may be too hopeful.", "Another form of this crystal is 1 meV per atom lower, so this one may be unstable to a distortion that this supercell can't hold.", "The remaining notes are on the crystal's structure and ground state.", "In r²SCAN, a gap as narrow as this crystal's is often half the real one, or less."]}, "run_times": {"this_property": ["Our DFT code, r²SCAN single point (48 atoms, 12 k-points): 3.4 min on 4 vCPUs (AMD EPYC 7R43).", "Our DFT code, HSE06 single point with band energies (48 atoms, 4 k-points, bands at 6 k-points): 9.0 min on 32 vCPUs (AMD EPYC).", "Our DFT code, HSE06 single point (48 atoms, 4 k-points): 3.1 min on 32 vCPUs (AMD EPYC).", "Our DFT code, r²SCAN single point with band energies (48 atoms, 36 k-points, bands at 4 k-points): 2.7 min on 4 vCPUs (Intel Xeon Platinum 8259CL).", "Our DFT code, r²SCAN DFPT permittivity and Born charges with their ground state (48 atoms, 8 k-points): 33 min on 16 vCPUs (AMD EPYC).", "Our DFT code, r²SCAN DFPT Γ-point phonons with their ground state (48 atoms, 8 k-points): 13 min on one H100 GPU.", "pydefect, finite-size charge corrections, 69 runs: 2 to 3 s each on 4 vCPUs, summing to 2.5 min.", "Its runs, timed or not, include those on the perfect crystal, and any on an element, but not those behind its hull of competing phases."]}}